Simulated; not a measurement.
{"formula": "YAuO3", "space_group": "P2_1/m", "property": "spin–orbit splittings at the band edges", "method": {"name": "r²SCAN with spin–orbit coupling", "program": "dft", "known_error": "In our tests on 11 semiconductors with no atom heavier than tellurium, r²SCAN's split-off energies were typically 5% under the measured ones (in Carrier and Wei, arXiv:cond-mat/0403409), while its gaps are usually too narrow, and its spin splittings have had only one test against measurement (Sakano et al., arXiv:1205.3005)."}, "notes": ["The bands, and so the gap, were made self-consistent with spin–orbit coupling, with no atom moved.", "The crystal has an inversion, which with time reversal keeps every level twofold, so no band's spins are split.", "Coordinates of k are in the reciprocal axes of the conventional cell.", "The remaining notes are on the crystal's structure and ground state.", "In our tests on compounds of Rh, Ir, Pd, Pt or Au with oxygen or a halogen, the gap in r²SCAN was typically 30 to 50% narrower than HSE06's, which may itself be too wide."], "values": {"r²SCAN_gap_without_the_coupling_eV": 1.46, "r²SCAN_gap_with_the_coupling_eV": 1.55, "valence_top_at": "zone-boundary point k = (0, 0, 0.5)", "conduction_bottom_at": "near k = (0.23, 0, −0.5)", "valence_spin_splitting_meV": 0, "valence_spin_splitting_coefficient_α_eV_Å": 0, "conduction_spin_splitting_meV": 0, "conduction_spin_splitting_coefficient_α_eV_Å": 0}, "structure": {"cell": {"a": 3.423, "b": 6.778, "c": 5.52, "beta": 91.15}, "sites": [["Y", "2e", 0.2651, 0.25, 0.506], ["Au", "2a", 0, 0, 0], ["O", "2e", 0.8178, 0.25, 0.1636], ["O", "4f", 0.2441, 0.556, 0.3236]], "relaxed_in": "r²SCAN", "starting_structure": "a calculated one from the Alexandria database"}, "ground_state": {"method": "r²SCAN", "program": "dft", "energy_above_hull_meV_per_atom": 6, "magnetic_order": "none"}, "notes_on_the_results": {"notes": ["Without the coupling, neither edge is a threefold level that lies clear of the other bands, so no split-off energy is given.", "The remaining notes are on the crystal's structure and ground state.", "The crystal lies 6 meV per atom above another structure of this formula, one built by analogy with a form of LaAuO₃, in space group Pbcm."]}, "run_times": {"this_property": ["r²SCAN+SOC single point with band energies (10 atoms, 64 k-points, with a search for the band edges over many further k-points): 9 s on 16 vCPUs (AMD EPYC)."]}}